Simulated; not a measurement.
{"formula": "RhSe6Cl3", "space_group": "R-3c", "property": "spin–orbit splittings at the band edges", "method": {"name": "r²SCAN with spin–orbit coupling", "program": "dft", "known_error": "In our tests on 11 semiconductors with no atom heavier than tellurium, r²SCAN's split-off energies were typically 5% under the measured ones (in Carrier and Wei, arXiv:cond-mat/0403409), while its gaps are usually too narrow, and its spin splittings have had only one test against measurement (Sakano et al., arXiv:1205.3005)."}, "notes": ["The bands, and so the gap, were made self-consistent with spin–orbit coupling, with no atom moved.", "The crystal has an inversion, which with time reversal keeps every level twofold, so no band's spins are split.", "Coordinates of k are in the reciprocal axes of the conventional cell.", "The remaining notes are on the crystal's structure and ground state.", "In our tests on compounds of Rh, Ir, Pd, Pt or Au with oxygen or a halogen, the gap in r²SCAN+rVV10 was typically 30 to 50% narrower than HSE06's, which may itself be too wide."], "values": {"r²SCAN_gap_without_the_coupling_eV": 2.08, "r²SCAN_gap_with_the_coupling_eV": 1.94, "valence_top_at": "Γ", "conduction_bottom_at": "zone-boundary point k = (0.5, 0.5, 0)", "valence_spin_splitting_meV": 0, "valence_spin_splitting_coefficient_α_eV_Å": 0, "conduction_spin_splitting_meV": 0, "conduction_spin_splitting_coefficient_α_eV_Å": 0}, "structure": {"cell": {"a": 13.485, "c": 8.939}, "sites": [["Rh", "6a", 0, 0, 0.25], ["Se", "36f", 0.0781, 0.1709, 0.0846], ["Cl", "18e", 0.7345, 0, 0.25]], "relaxed_in": "r²SCAN+rVV10", "starting_structure": "a guess, made by putting other elements into another crystal's structure, and relaxing or resizing it with learned potentials"}, "ground_state": {"method": "r²SCAN+rVV10", "program": "dft", "energy_above_hull_meV_per_atom": 0, "magnetic_order": "none"}, "notes_on_the_results": {"notes": ["Without the coupling, the valence edge at Γ has three levels within 23 meV. With it, the second pair of levels there lies 25 meV lower than the first, and the third 373 meV lower. The closest fit to one threefold level has a split-off energy of 360 meV. That doesn't count as a value, since without the coupling another level lies 390 meV lower, and the coupling here may be strong enough to mingle the two.", "Without the coupling, the conduction edge isn't a threefold level that lies clear of the other bands, so it gets no split-off energy."]}, "run_times": {"this_property": ["r²SCAN single point, 2 runs (20 atoms): 17 s (3×3×3 k-mesh) and 42 s (5×5×5 k-mesh) on 4 vCPUs (Intel Xeon).", "r²SCAN single point with band energies, 2 runs (20 atoms, 3×3×3 k-mesh): 7 s (bands at 26 k-points) and 18 s (bands at 37 k-points) on 16 vCPUs.", "r²SCAN+SOC single point with band energies (20 atoms, 3×3×3 k-mesh, with a search for the band edges over many further k-points): 35 s on 16 vCPUs (Intel Xeon).", "Together these used 20 vCPU-minutes."]}}